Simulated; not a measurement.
{"series": "Capture at the (0/-1) level of Sn_Ga in crystalline InGaZnO₄, with Ga and Zn ordered in rows, alone and with a neighbouring defect", "what_changes": "the neighbour", "about": "These values are gathered from the members' own records, and the series may have further members that aren't given here. A pair of members is compared in the methods that have both. The methods disagree on it if two put it in opposite orders, each by more than any stated margin, and it's otherwise too close to tell if one is within that margin. Signs are counted likewise. A percentage is null where the mean size is within the margin. Agreement between methods doesn't show that they're right.", "quantities": [{"quantity": "the level above the valence band, in eV", "methods_and_checks": ["DFT, in supercells of 120 to 224 sites, with the screened hybrid HSE06, r²SCAN with 1/ε∞ of exact exchange (DD-r²SCAN), the middle-range hybrid HISS and plain r²SCAN. Each has its own band edges and its own curves, along the line between the two charges' minima. A small v is a vacancy. HSE06's levels passed their lab check, missing 55 measured ones, mostly in Si, Ge and GaN, by 0.13 eV on average (10% of the gap), while HISS's and r²SCAN's failed it. HSE06's differences within a host missed by 0.14 eV, nearly their own mean size, its only three in oxides were about 0.4 eV too shallow, and no gate oxide or silicon nitride was checked."], "members": [{"member": "Sn_Ga–v_Ga", "note": "0 is never the stable charge. -1 is never the stable charge. Its own record has further notes.", "HSE06": 1.09, "DD-r²SCAN": 1.74, "HISS": 1.63, "r²SCAN": 0.35}, {"member": "Sn_Ga–v_In", "note": "It lies on site 2 of In's 2 kinds (6 O at a mean 2.19 Å in the crystal). 0 is never the stable charge. Its own record has further notes. The search for starts, in HSE06 or r²SCAN, met a state well under its own lowest Sn_Ga–v_In(0), at this charge or another, in which the host had rearranged further or another defect had formed. That state wasn't taken as a start. The search for starts, in HSE06 or r²SCAN, met a state well under its own lowest Sn_Ga–v_In(-1), at this charge or another, in which the host had rearranged further or another defect had formed. That state wasn't taken as a start.", "HSE06": 1.03, "DD-r²SCAN": 1.71, "HISS": 1.61}, {"member": "Sn_Ga–v_Zn", "note": "0 is never the stable charge. Its own record has further notes.", "HSE06": 0.88, "DD-r²SCAN": 1.53, "HISS": 1.42, "r²SCAN": 0.23}, {"member": "Sn_Ga–O_i", "note": "0 is never the stable charge.", "HSE06": 1.7, "DD-r²SCAN": 2.28, "HISS": 2.16, "r²SCAN": 0.91}]}, {"quantity": "the mean of the two charges' relaxation energies, in eV", "methods_and_checks": ["DFT, in supercells of 120 to 224 sites, with the screened hybrid HSE06, r²SCAN with 1/ε∞ of exact exchange (DD-r²SCAN), the middle-range hybrid HISS and plain r²SCAN. Each has its own band edges and its own curves, along the line between the two charges' minima. A small v is a vacancy. These missed their lab check: 20 in HSE06, mostly in GaN, were too large by 0.17 eV on average (53% of their mean), as an offset and not a factor, though changes within a host were good to 28%."], "members": [{"member": "Sn_Ga–v_Ga", "note": "0 is never the stable charge. -1 is never the stable charge. Its own record has further notes.", "HSE06": 0.96, "DD-r²SCAN": 1.2, "HISS": 1.31, "r²SCAN": 0.37}, {"member": "Sn_Ga–v_In", "note": "It lies on site 2 of In's 2 kinds (6 O at a mean 2.19 Å in the crystal). 0 is never the stable charge. Its own record has further notes. r²SCAN's rests on an extended curve.", "HSE06": 1.08, "DD-r²SCAN": 1.23, "HISS": 1.32, "r²SCAN": 0.38}, {"member": "Sn_Ga–v_Zn", "note": "0 is never the stable charge. Its own record has further notes. r²SCAN's rests on an extended curve.", "HSE06": 0.95, "DD-r²SCAN": 1.15, "HISS": 1.25, "r²SCAN": 0.39}, {"member": "Sn_Ga–O_i", "note": "0 is never the stable charge.", "HSE06": 1.37, "DD-r²SCAN": 1.45, "HISS": 1.51, "r²SCAN": 1.09}], "agreement": {"margin": 0.03, "all methods": {"on_each_member's_sign": {"agree": 4, "disagree": 0}, "on_each_pair's_order": {"agree": 3, "disagree": 0, "too_close_to_tell": 3}}, "DD-r²SCAN against HSE06": {"on_each_member's_sign": {"agree": 4, "disagree": 0}, "on_each_pair's_order": {"agree": 4, "disagree": 0, "too_close_to_tell": 2}, "mean_difference": 0.167, "mean_absolute_difference_as_percent_of_the_mean_size": 15.4, "mean_absolute_difference_in_changes_between_members_as_percent_of_their_mean_size": 38.4}, "HISS against HSE06": {"on_each_member's_sign": {"agree": 4, "disagree": 0}, "on_each_pair's_order": {"agree": 4, "disagree": 0, "too_close_to_tell": 2}, "mean_difference": 0.258, "mean_absolute_difference_as_percent_of_the_mean_size": 23.6, "mean_absolute_difference_in_changes_between_members_as_percent_of_their_mean_size": 50.0}, "r²SCAN against HSE06": {"on_each_member's_sign": {"agree": 4, "disagree": 0}, "on_each_pair's_order": {"agree": 3, "disagree": 0, "too_close_to_tell": 3}, "mean_difference": -0.532, "mean_absolute_difference_as_percent_of_the_mean_size": 48.9, "mean_absolute_difference_in_changes_between_members_as_percent_of_their_mean_size": 93.5}}}, {"quantity": "the classical barrier to capturing an electron, in eV, where the level is in the gap and the curves give one under 2.5", "methods_and_checks": ["DFT, in supercells of 120 to 224 sites, with the screened hybrid HSE06, r²SCAN with 1/ε∞ of exact exchange (DD-r²SCAN), the middle-range hybrid HISS and plain r²SCAN. Each has its own band edges and its own curves, along the line between the two charges' minima. A small v is a vacancy. These missed their lab check: half of 16 in HSE06 were 0.12 to 2.3 eV where the measured activation energy is under 0.09, so a high one doesn't show that the real capture is slow."], "members": [{"member": "Sn_Ga–v_Ga", "note": "0 is never the stable charge. -1 is never the stable charge. Its own record has further notes. HSE06's and DD-r²SCAN's rest on an extended curve."}, {"member": "Sn_Ga–v_In", "note": "It lies on site 2 of In's 2 kinds (6 O at a mean 2.19 Å in the crystal). 0 is never the stable charge. Its own record has further notes. HSE06's, DD-r²SCAN's, HISS's and r²SCAN's rest on an extended curve."}, {"member": "Sn_Ga–v_Zn", "note": "0 is never the stable charge. Its own record has further notes."}, {"member": "Sn_Ga–O_i", "note": "0 is never the stable charge.", "HSE06": 0.01, "DD-r²SCAN": 0.01, "HISS": 0.01, "r²SCAN": 0.03}]}, {"quantity": "the classical barrier to capturing a hole, in eV, where the level is in the gap and the curves give one under 2.5", "methods_and_checks": ["DFT, in supercells of 120 to 224 sites, with the screened hybrid HSE06, r²SCAN with 1/ε∞ of exact exchange (DD-r²SCAN), the middle-range hybrid HISS and plain r²SCAN. Each has its own band edges and its own curves, along the line between the two charges' minima. A small v is a vacancy. These missed their lab check: half of 16 in HSE06 were 0.12 to 2.3 eV where the measured activation energy is under 0.09, so a high one doesn't show that the real capture is slow."], "members": [{"member": "Sn_Ga–v_Ga", "note": "0 is never the stable charge. -1 is never the stable charge. Its own record has further notes. HSE06's, DD-r²SCAN's and HISS's rest on an extended curve.", "HSE06": 0.04, "HISS": 0.08, "r²SCAN": 0.0}, {"member": "Sn_Ga–v_In", "note": "It lies on site 2 of In's 2 kinds (6 O at a mean 2.19 Å in the crystal). 0 is never the stable charge. Its own record has further notes. HSE06's, DD-r²SCAN's, HISS's and r²SCAN's rest on an extended curve.", "HSE06": 0.0, "DD-r²SCAN": 0.08, "HISS": 0.03, "r²SCAN": 0.01}, {"member": "Sn_Ga–v_Zn", "note": "0 is never the stable charge. Its own record has further notes. HSE06's, DD-r²SCAN's, HISS's and r²SCAN's rest on an extended curve.", "HSE06": 0.0, "DD-r²SCAN": 0.08, "HISS": 0.01, "r²SCAN": 0.01}, {"member": "Sn_Ga–O_i", "note": "0 is never the stable charge. HSE06's, DD-r²SCAN's, HISS's and r²SCAN's rest on an extended curve.", "HSE06": 0.07, "r²SCAN": 0.0}]}]}